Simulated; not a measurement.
{"reaction": "TaCl4(NMe2) → TaCl4 + NMe2", "what": "Loss of NMe2 from tetrachloro(dimethylamido)tantalum as a radical, in the gas", "ligands": {"NMe2": "dimethylamido"}, "about": "Each species is calculated as one uncharged molecule in vacuum, in its lowest form found, whatever its form in a real solid, liquid or vapour. Molecules are chosen to fill series, and some have never been made.", "series": ["Loss of NMe2 from MCl4(NMe2) as a radical, in the gas", "Loss of X from TaCl4X as a radical, in the gas", "Loss of NMe2 from Ta(NMe2)Z4 as a radical, in the gas", "Loss of NMe2 from Ta(NMe2)ₙCl₅₋ₙ as a radical, in the gas"], "method": {"program": "The DFT code, in Gaussian basis sets, with all electrons and scalar relativity (X2C).", "structures": "Shapes, conformers and spins were searched with the learned potential OrbMol-v2. The lowest few of each spin were then relaxed in PBE0-D3(BJ), which also gave the harmonic vibrations. That used x2c-TZVPPall on C and H, and the energies' basis on other atoms.", "energies": "Single points on those structures, each with a search for lower electronic states, in x2c-TZVPPall (quadruple zeta from K on) with added diffuse functions, and with no counterpoise correction. Open shells are unrestricted, and so is a singlet where that lowers it. Each species has the spin that is lowest in ωB97M-V, which is the main method. ωB97M(2) is a double hybrid. Its second-order term can fail badly for a partly filled d shell, above all in the first row.", "CCSD(T)": "On restricted Hartree–Fock orbitals, in x2c-TZVPPall, plus MP2's change on going to x2c-QZVPPall with added diffuse functions. Hf to Hg instead have cc-pwCVTZ-PP and cc-pwCVQZ-PP, with core potentials. The valence is correlated, with any shells just under it, and the rest is frozen. It isn't extrapolated to a complete basis.", "thermal_terms": "An ideal gas at 1 bar, of rigid rotors with PBE0-D3(BJ)'s unscaled harmonic vibrations. The entropy of modes under about 100 cm⁻¹ is damped by Grimme's formula. Only one conformer counts, so entropies and free energies of floppy molecules are rough. All the methods share these terms, and the spin–orbit shift.", "charges_and_bond_orders": "Intrinsic charges and spin populations come from the DFT code's own form of intrinsic atomic orbitals, and bond orders are Wiberg–Mayer indices in similar orbitals.", "spin_orbit_coupling": "Its shift is that of self-consistent two-component PBE0, in a triple-zeta basis with spin–orbit core potentials on heavy atoms. A light degenerate radical has its first-order lowering instead, and a free F, Cl or Br atom has its hydride's shift plus that lowering (an atom's from the DFT code's built-in PBE atom)."}, "check_against_measurements": "This reaction counts as unchecked, as the check had too few cases like it. On 30 measured transition metals' bond enthalpies (nearly all to F, Cl or methyl, and none of them to Zr or Hf), ωB97M-V is off by a mean of 18 kJ/mol (4.8%), and passes the marks that were set beforehand.", "check_of_the_search": "Of 139 random reactions that were searched again, with 2.5 times the effort and other random starts, 0 of 263 species and 2 of 32 saddles came out over 4 kJ/mol lower. The largest fall in a barrier was 41 kJ/mol (13%). The reaction enthalpies moved by a mean of 0.1 kJ/mol (0.04%). That leaves out 1 whose repeat hadn't ended.", "products_less_reactants": {"enthalpy_at_298_K_kJ_per_mol": {"ωB97M-V": 296.7, "PBE0-D3(BJ)": 296.9, "r²SCAN-D4": 294.1, "ωB97M(2)": 320.0, "CCSD(T)": 317.3}, "agreement": "The 5 values agree on its sign. They span 26 kJ/mol, or 9% of ωB97M-V's.", "its_parts_kJ_per_mol": {"ωB97M-V electronic energy": 311.8, "spin–orbit shift": -2.6, "PBE0-D3(BJ) zero-point energy": -14.2, "heating to 298 K": 1.7}, "PBE0-D3(BJ)_entropy_at_298_K_J_per_mol_K": 190, "ωB97M-V_Gibbs_energy_at_1_bar_kJ_per_mol": {"298 K": 240, "500 K": 202, "700 K": 165}, "D3(BJ)_dispersion's_part_of_PBE0's_value_kJ_per_mol": 20.7}, "the_broken_bond_in_PBE0-D3(BJ)": {"ligand": "NMe2", "distances_Å": {"Ta–N": 1.899}, "bond_order": 1.25, "relaxed_force_constant_N_per_m": 458, "ligand's_intrinsic_charge_e": -0.02, "ligand's_Bader_charge_e": -0.3, "electronic_energy_to_part_the_unrelaxed_fragments_kJ_per_mol": 428, "their_relaxation_afterwards_kJ_per_mol": {"the rest": -112, "the ligand": -4}}, "ceilings_on_the_rate": {"method": "A rough ceiling, as no path was searched: the equilibrium constant, times the rate at which the two products would rejoin if every collision of hard spheres 5 Å across did so, and at most kT/h. A barrier to rejoining, a change of spin or the need to line up makes the real rate lower, perhaps by powers of ten. It's the forward rate alone, in the high-pressure limit, so a small molecule at a reactor's pressure can be far slower, and a surface far faster. The rates aren't checked against measurements, and an error of 10 kJ/mol changes one 8-fold at 300 °C. The methods share their entropies, whose error can be tenfold too, and isn't in the spread.", "200 °C": {"log10_of_the_rate_per_s": {"ωB97M-V": -13.1, "PBE0-D3(BJ)": -13.1, "r²SCAN-D4": -12.8, "ωB97M(2)": -15.6, "CCSD(T)": -15.3}, "spread_across_methods_in_powers_of_ten": 2.9, "in_ωB97M-V": {"set_by": "the products' parting", "ΔH_kJ_per_mol": 295, "log10_of_the_prefactor_of_exp(−ΔH/RT)_per_s": 19.5}}, "300 °C": {"log10_of_the_rate_per_s": {"ωB97M-V": -7.4, "PBE0-D3(BJ)": -7.4, "r²SCAN-D4": -7.2, "ωB97M(2)": -9.5, "CCSD(T)": -9.3}, "spread_across_methods_in_powers_of_ten": 2.4, "in_ωB97M-V": {"set_by": "the products' parting", "ΔH_kJ_per_mol": 294, "log10_of_the_prefactor_of_exp(−ΔH/RT)_per_s": 19.4}}, "400 °C": {"log10_of_the_rate_per_s": {"ωB97M-V": -3.5, "PBE0-D3(BJ)": -3.5, "r²SCAN-D4": -3.3, "ωB97M(2)": -5.3, "CCSD(T)": -5.1}, "spread_across_methods_in_powers_of_ten": 2.0, "in_ωB97M-V": {"set_by": "the products' parting", "ΔH_kJ_per_mol": 292, "log10_of_the_prefactor_of_exp(−ΔH/RT)_per_s": 19.2}}}, "species": [{"species": "TaCl4(NMe2)", "name": "tetrachloro(dimethylamido)tantalum", "formula": "C2H6Cl4NTa", "spin": "singlet", "starts_relaxed": {"by the learned potential": 24, "by DFT, until clearly higher": 2}, "in_PBE0-D3(BJ)": {"bonds_to_the_centre": [{"ligand": "Cl", "count": 2, "distances_Å": {"Ta–Cl": 2.316}, "bond_order": 0.93, "relaxed_force_constant_N_per_m": 170, "ligand's_intrinsic_charge_e": -0.33}, {"ligand": "Cl", "count": 2, "distances_Å": {"Ta–Cl": 2.329}, "bond_order": 0.9, "relaxed_force_constant_N_per_m": 178, "ligand's_intrinsic_charge_e": -0.35}, {"ligand": "NMe2", "count": 1, "distances_Å": {"Ta–N": 1.899}, "bond_order": 1.25, "relaxed_force_constant_N_per_m": 458, "ligand's_intrinsic_charge_e": -0.02}], "angles_degrees": {"Cl–Ta–Cl": [87, 88, 149, 160], "Cl–Ta–N": [100, 106]}, "centre's_charge_e": {"intrinsic": 1.37, "Bader": 2.62}, "dipole_moment_D": 4.58, "highest_filled_level_eV": -8.09, "orbital_gap_eV": 5.13, "zero_point_energy_kJ_per_mol": 229.5, "entropy_at_298_K_J_per_mol_K": 471, "strongest_harmonic_infrared_bands_[cm⁻¹,km/mol]": [[365, 165], [379, 152], [994, 126], [1481, 30], [3030, 66]], "atoms_Å": "Ta 0.000 0.000 0.000; Cl -0.184 1.667 1.598; Cl -0.996 -1.731 -1.174; Cl 0.282 -1.491 1.767; Cl -1.049 1.449 -1.491; C 2.929 0.293 0.232; N 1.785 0.097 -0.642; C 2.125 -0.014 -2.049; H 2.615 0.372 1.271; H 3.455 1.210 -0.047; H 3.613 -0.556 0.139; H 2.620 0.903 -2.384; H 1.232 -0.166 -2.654; H 2.799 -0.862 -2.201"}}, {"species": "TaCl4", "name": "tantalum tetrachloride", "formula": "Cl4Ta", "spin": "doublet", "⟨S²⟩_in_ωB97M-V": 0.752, "starts_relaxed": {"by the learned potential": 16, "by DFT, until clearly higher": 5}, "in_PBE0-D3(BJ)": {"bonds_to_the_centre": [{"ligand": "Cl", "count": 4, "distances_Å": {"Ta–Cl": 2.266}, "bond_order": 1.06, "relaxed_force_constant_N_per_m": 278, "ligand's_intrinsic_charge_e": -0.29}], "angles_degrees": {"Cl–Ta–Cl": [103, 124]}, "centre's_charge_e": {"intrinsic": 1.15, "Bader": 2.23}, "centre's_intrinsic_spin_population": 0.91, "dipole_moment_D": 0.0, "highest_filled_level_eV": -5.84, "orbital_gap_eV": 2.72, "zero_point_energy_kJ_per_mol": 12.6, "entropy_at_298_K_J_per_mol_K": 382, "strongest_harmonic_infrared_bands_[cm⁻¹,km/mol]": [[107, 7], [392, 58], [406, 204]], "atoms_Å": "Ta 0.000 0.000 0.000; Cl 0.661 -1.938 -0.971; Cl 1.082 1.975 -0.246; Cl 0.254 -0.437 2.209; Cl -1.998 0.399 -0.992"}}, {"species": "NMe2", "name": "dimethylaminyl radical", "formula": "C2H6N", "smiles": "C[N]C", "spin": "doublet", "⟨S²⟩_in_ωB97M-V": 0.754}], "run_times": ["search over shapes, conformers and spins, with the learned potential OrbMol-v2, 3 runs (5 to 14 atoms): 11 to 55 s each on 4 vCPUs (AMD EPYC, Intel Xeon).", "PBE0-D3(BJ) relaxations and vibrations, in the DFT code (14 atoms): 484 s on 8 vCPUs (AMD EPYC).", "single points in four functionals, with PBE0's charges and bond orders, in the DFT code (14 atoms): 139 s on 8 vCPUs (AMD EPYC).", "PBE0-D3(BJ) relaxations and vibrations, in the DFT code, 2 runs (5 to 9 atoms): 16 to 1,761 s each on 4 vCPUs (AMD EPYC).", "single points in four functionals, with PBE0's charges and bond orders, in the DFT code, 2 runs (5 to 9 atoms): 31 to 140 s each on 4 vCPUs (AMD EPYC).", "PBE0 single points without and with spin–orbit coupling, in the DFT code (14 atoms): 24 s on 8 vCPUs (AMD EPYC).", "CCSD(T) in a triple-zeta basis, and MP2 in a quadruple-zeta one, in the DFT code (14 atoms): 299 s on 32 vCPUs (AMD EPYC).", "PBE0 single points without and with spin–orbit coupling, in the DFT code, 2 runs (5 to 9 atoms): 23 to 47 s each on 4 vCPUs (AMD EPYC).", "CCSD(T) in a triple-zeta basis, and MP2 in a quadruple-zeta one, in the DFT code (5 atoms): 214 s on 16 vCPUs (AMD EPYC).", "CCSD(T) in a triple-zeta basis, and MP2 in a quadruple-zeta one, in the DFT code (9 atoms): 28 s on 8 vCPUs (AMD EPYC).", "PBE0-D3(BJ) single points of the two unrelaxed fragments, in the DFT code (5 atoms): 18 s on 4 vCPUs (AMD EPYC)."]}